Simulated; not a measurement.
{"formula": "Ba4SbAsO", "space_group": "Cmcm", "property": "dielectric response", "method": {"name": "r²SCAN perturbation theory for the field, and r²SCAN+rVV10 finite displacements for the vibrations, at 0 K", "program": "dft", "known_error": "In our tests against measurements, in r²SCAN, electronic permittivities of main-group and closed-shell compounds were typically 4% too high (65 crystals)."}, "notes": ["In our tests on crystals that have gaps under 1.5 eV and no Pb or Bi, the electronic permittivity was up to 40% off.", "The indices and the reflectance, at normal incidence, hold well below the gap and above the vibrations, and the polarisability is by Clausius and Mossotti's relation. A single permittivity is a mean over directions, and the single index and the reflectance follow from the mean electronic permittivity. The principal indices are listed lowest first, and the birefringence is their spread.", "Tensors have x along a and y in the plane of a and b, and a Born tensor is that of the atom at its site's listed position, with a row for each direction of the field. An element's sites are numbered in the structure's order.", "The listed frequencies are harmonic, at Γ and transverse, with each degenerate set given once, and a negative one is imaginary. Stability away from Γ wasn't calculated.", "The values leave out spin–orbit coupling.", "The remaining notes are on the crystal's structure and ground state.", "Without spin–orbit coupling, a narrow gap in r²SCAN+rVV10 of a compound of Sb, Te, Hg or Tl can be too wide as well as too narrow.", "With spin–orbit coupling a gap in r²SCAN+rVV10 is usually too narrow, so it needn't be nearer the real one than the gap without."], "caution": "Some of these results are doubtful; see the notes after them.", "values": {"static_permittivity": null, "electronic_permittivity": 7.82, "ionic_permittivity": null, "refractive_index": 2.8, "principal_refractive_indices": [2.746, 2.817, 2.826], "birefringence": 0.08, "reflectance_below_the_gap": 0.224, "electronic_polarisability_Å3_per_formula_unit": 39.8, "static_permittivity_tensor": null, "electronic_permittivity_tensor": [[7.94, 0, 0], [0, 7.54, 0], [0, 0, 7.99]], "born_charges_e": [{"site": "Ba1", "mean": 2.52, "tensor": [[2.59, 0, 0], [0, 2.51, 0], [0, 0, 2.47]]}, {"site": "Ba2", "mean": 2.61, "tensor": [[2.5, 0, 0], [0, 2.74, 0], [0, 0, 2.59]]}, {"site": "Ba3", "mean": 2.63, "tensor": [[2.76, -0.13, 0.03], [-0.12, 2.33, 0.18], [0.03, 0.14, 2.78]]}, {"site": "Sb", "mean": -3.54, "tensor": [[-3.67, 0, 0], [0, -3.42, 0], [0, 0, -3.55]]}, {"site": "As", "mean": -3.64, "tensor": [[-3.54, 0, 0], [0, -3.74, 0], [0, 0, -3.65]]}, {"site": "O", "mean": -3.2, "tensor": [[-3.41, 0, 0], [0, -2.74, 0], [0, 0, -3.44]]}], "infrared_active_frequencies_cm-1": [-20, 27, 38, 52, 56, 66, 69, 76, 86, 90, 93, 94, 102, 107, 109, 112, 125, 160, 176, 234, 234], "permittivity_that_each_adds": null, "other_optical_frequencies_cm-1": [16, 46, 52, 57, 58, 62, 67, 77, 81, 89, 89, 92, 95, 113, 133, 178, 375, 377], "highest_polar_longitudinal_frequency_cm-1": 278}, "structure": {"cell": {"a": 7.315, "b": 17.882, "c": 7.348}, "sites": [["Ba", "4c", 0, 0.0669, 0.25], ["Ba", "4c", 0, 0.4161, 0.25], ["Ba", "8d", 0.25, 0.25, 0], ["Sb", "4c", 0, 0.6104, 0.25], ["As", "4c", 0, 0.8834, 0.25], ["O", "4c", 0, 0.2621, 0.25]], "relaxed_in": "r²SCAN+rVV10", "starting_structure": "a calculated one from the Alexandria database"}, "ground_state": {"method": "r²SCAN+rVV10", "program": "dft", "energy_above_hull_meV_per_atom": 14, "magnetic_order": "none"}, "notes_on_the_results": {"notes": ["The least direct gap is only 0.92 eV in r²SCAN+rVV10, whose gaps are usually too narrow, so the electronic permittivity and the figures that grow with it may be too large. In our tests r²SCAN's ε∞ was 7% above measurement in GaAs, but 29% in Cu₂O, whose band edge has d states.", "The static permittivity is too unsure to count as a result. A polar vibration, at 20i cm⁻¹, is too near zero to tell whether the crystal would distort, since for such a vibration a real frequency under 20 cm⁻¹ can't be told from an imaginary one. From the electrons and the real vibrations alone, the static permittivity would be 33.1 along a, 46.1 along b and 28.7 along c, with a mean of 36.0. That leaves out a polar vibration that came out imaginary or at zero, so a real crystal's value may be far higher for a field along that vibration's dipole.", "The lowest optical vibration's kinetic energy is 89% Ba and 11% As, and the highest one's 100% O.", "By site, the lowest vibration's kinetic energy is 64% Ba1, 21% Ba3 and 11% As.", "The structure's symmetry forbids piezoelectricity.", "The remaining notes are on the crystal's structure and ground state.", "The crystal lies 14 meV per atom above another structure of this formula, one from OQMD in space group I4mm."]}, "run_times": {"this_property": ["r²SCAN+rVV10 finite-difference Γ-point phonons with their ground state, 2 runs (14 atoms): 1.7 min (75 k-points) and 3.8 min (200 k-points) on 16 vCPUs (AMD EPYC).", "r²SCAN DFPT permittivity and Born charges with their ground state (14 atoms, 75 k-points, 6×6×6 k-mesh for the density and further k-points of its own for the field's response): 72 s on 16 vCPUs (AMD EPYC).", "Together these used 1.8 vCPU-hours."]}}